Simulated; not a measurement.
{"formula": "SrAgSF", "space_group": "P4/nmm", "property": "point defect", "of": {"defect": "Ag vacancy"}, "method": {"name": "HSE06 supercell at one k-point, with the atoms held where r²SCAN left them after a search in PBEsol, and corrected for its size", "program": "VASP 6.6.1, with our DFT code for the band gap and the permittivities, and pydefect 0.10.1 for the correction", "known_error": "This sort of defect wasn't checked systematically, but donors' levels deeper than 0.1 eV were 0.3 eV from measured ones on average, and anion vacancies' 0.5 eV."}, "notes": ["Charges from +1 to −1 were calculated, in a supercell of 64 atoms whose images lie 11.5 Å apart. There, at one mean-value k-point, away from Γ, VASP relaxed eight defect structures with PBEsol, and then, with r²SCAN, the best at each charge that the defect held. A relaxation stops, often at its first step in the second functional, once it is predicted to gain under 4 meV more in the first or 8 meV in the second, and that gain is counted. One that runs out of steps may have up to 50 meV left. The size correction (after Kumagai and Oba) uses a static permittivity of 11 to 26 by axis.", "Only the nearest neighbours are listed, so longer bonds may be left out.", "A shallow level's depth isn't the hybrid's own, since the model takes its mass and permittivity from the study in r²SCAN.", "The remaining notes are on the crystal's structure and ground state.", "r²SCAN puts Cu's and Ag's filled d levels too high, so such a compound's gap is typically 0.6 to 1.1 eV too narrow, and can close."], "caution": "Some of these results are doubtful; see the notes after them.", "structure": {"origin_choice": 2, "cell": {"a": 4.066, "c": 9.117}, "sites": [["Ag", "2a", 0.75, 0.25, 0], ["Sr", "2c", 0.25, 0.25, 0.345], ["S", "2c", 0.25, 0.25, 0.8067], ["F", "2b", 0.75, 0.25, 0.5]], "relaxed_in": "r²SCAN", "starting_structure": "a calculated one from the Materials Project"}, "values": {"host_band_gap_eV": 2.32, "stable_charges": [0, -1], "transition_levels": [{"charges": "0/-1", "above_valence_band_eV": 0.05, "below_conduction_band_eV": 2.27, "kind": "shallow acceptor"}]}, "ground_state": {"method": "r²SCAN", "program": "our DFT code", "energy_above_hull_meV_per_atom": 0, "magnetic_order": "none"}, "notes_on_the_results": {"notes": ["The perfect crystal gains by a distortion that a defect or a carrier set off in another calculation, so it is probably unstable at 0 K, and these numbers are for the undistorted form.", "VASP then ran HSE06 on two of the defect's structures and on the perfect cell, with the atoms held. Those are the states that were stable in r²SCAN or might become so, and the hybrid hasn't tested any other charge. The valence-band top is the perfect cell's highest level, moved by r²SCAN's step from its k-point to the true top, and the gap of 2.3 eV is HSE06's by our DFT code.", "As the Fermi level rises through the gap, the defect's charge goes from 0 to −1. (0/−1) is shallow: no deeper state of its hole was found, and a hydrogen-like model with a calculated band mass of 1.4 free-electron masses binds it by roughly 0.049 eV. No positive state was found to be stable in the gap.", "Counting from the valence-band top, the study from r²SCAN's energies, in the same gap, has (0/−1) shallow, about 0.049 eV from the valence-band top by a hydrogen-like model.", "At a charge of −1, one Ag atom nearby moves 1.4 Å, to lie between two empty sites, and then has 2 S at 2.37 Å.", "In HSE06 some of the charge is in a band at a charge of 0, so that state is left out.", "These further numbers aren't settled. A state at a charge of 0 isn't counted, since some of the charge is in a band. If it is counted, then by HSE06's own states, at 0 and −1, (0/−1) lies 0.23 eV above the valence-band top. The energy of so spread a hole depends on the cell. At its one k-point, the perfect crystal's highest filled level lies 0.05 eV below the valence-band top, and the hole gains up to 0.11 eV by exchange with itself.", "Another form of this crystal is 3 meV per atom lower, so this one may be unstable to a distortion that this supercell can't hold."]}, "run_times": {"this_property": ["Our DFT code, r²SCAN single point (8 atoms, 64 k-points): 5 s on 4 vCPUs (AMD EPYC).", "Our DFT code, HSE06 single point (8 atoms, 64 k-points): 16 s on 16 vCPUs (AMD EPYC).", "Our DFT code, r²SCAN single point with band energies (8 atoms, 128 k-points, bands at 4 k-points): 7 s on 4 vCPUs (AMD EPYC).", "Our DFT code, r²SCAN DFPT Γ-point phonons, permittivity and Born charges with their ground state (8 atoms, 100 k-points, further k-points of its own for the field's response): 27 s on 16 vCPUs (AMD EPYC).", "Our DFT code, r²SCAN DFPT Γ-point phonons with their ground state (8 atoms, 384 k-points): 41 s on 16 vCPUs (AMD EPYC).", "pydefect, finite-size charge corrections, 8 runs: 2 to 3 s each on 4 vCPUs (AMD EPYC), summing to 20 s.", "Its runs, timed or not, include those on the perfect crystal, and the semilocal search for the defect's structures."]}}